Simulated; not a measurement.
{"formula": "BaPbSi2O6", "space_group": "Cmcm", "property": "Seebeck coefficient against doping and temperature", "of": {"carriers": "electrons"}, "method": {"name": "Boltzmann equation at a constant relaxation time, on HSE06's bands with spin–orbit coupling, as our own script fitted them to its levels and r²SCAN's", "program": "The DFT code and BoltzTraP2 26.3.1", "known_error": "In our only tests with gaps over 1 eV in r²SCAN, on three oxides and TiCoSb, whose gaps reach 2.2 eV, it fell short of all 14 measured coefficients, typically by a third."}, "notes": ["BoltzTraP2 interpolated the bands from 175 k-points that symmetry leaves distinct, and misses further points near the edges by about 2 meV.", "Each mass is that of one parabolic band with as many electrons and the same conductivity or Seebeck coefficient.", "While one sign of carrier conducts, the coefficient depends on how the relaxation time changes with energy, and not on its length. The second set of values has scattering in proportion to the density of states, which in doped crystals missed measurements by more, nearly always falling short, and sometimes had the wrong sign.", "The highest power factor is sought among the dopings of 10¹⁷ to 10²¹ per cm³ that give the coefficient the carriers' own sign, and leave the Fermi level within 0.5 eV of the gap.", "Doping only moves the Fermi level in the static crystal's bands, which is crude at 10²¹ per cm³. Phonon drag and polarons are left out, and whether the crystal can be so doped or so heated isn't calculated.", "The remaining notes are on the crystal's structure and ground state.", "The gap in r²SCAN is typically 20 to 30% too narrow, by our tests.", "With spin–orbit coupling a gap in r²SCAN is usually too narrow, so it needn't be nearer the real one than the gap without."], "caution": "Some of these results are doubtful; see the notes after them.", "values": {"net_doping_per_cm3": [1e+18, 1e+19, 1e+20, 1e+21], "seebeck_coefficient_microvolt_per_K": {"300 K": [-631, -433, -237, -59], "600 K": [-690, -492, -294, -97], "900 K": [-720, -521, -322, -122]}, "seebeck_coefficient_with_scattering_by_density_of_states_microvolt_per_K": {"300 K": [-605, -408, -224, -65], "600 K": [-688, -489, -293, -95], "900 K": [-714, -516, -317, -111]}, "seebeck_coefficient_by_axis_microvolt_per_K": {"a": {"300 K": [-639, -441, -244, -56], "600 K": [-693, -494, -296, -97], "900 K": [-721, -522, -324, -123]}, "b": {"300 K": [-573, -374, -177, -3], "600 K": [-628, -430, -231, -48], "900 K": [-674, -476, -279, -114]}, "c": {"300 K": [-620, -422, -228, -67], "600 K": [-690, -492, -294, -99], "900 K": [-720, -522, -324, -122]}}, "conductivity_over_relaxation_time_1e18_per_ohm_m_s": {"300 K": [0.018, 0.18, 1.7, 15], "600 K": [0.016, 0.16, 1.6, 15], "900 K": [0.015, 0.15, 1.5, 14]}, "conductivity_over_relaxation_time_by_axis_1e18_per_ohm_m_s": {"a": {"300 K": [0.036, 0.36, 3.5, 33], "600 K": [0.034, 0.34, 3.3, 31], "900 K": [0.032, 0.31, 3.1, 29]}, "b": {"300 K": [0.0025, 0.025, 0.21, 0.72], "600 K": [0.0014, 0.014, 0.13, 0.64], "900 K": [0.00098, 0.0098, 0.093, 0.61]}, "c": {"300 K": [0.015, 0.15, 1.4, 12], "600 K": [0.013, 0.13, 1.3, 12], "900 K": [0.012, 0.12, 1.2, 11]}}, "fermi_level_above_the_conduction_band_bottom_eV": {"300 K": [-0.13, -0.07, 0.0, 0.12], "600 K": [-0.31, -0.19, -0.06, 0.12], "900 K": [-0.5, -0.32, -0.13, 0.1]}, "conductivity_mass_in_electron_masses": {"300 K": [1.6, 1.6, 1.6, 1.9], "600 K": [1.8, 1.8, 1.8, 1.9], "900 K": [1.9, 1.9, 1.9, 2.1]}, "seebeck_mass_in_electron_masses": {"300 K": [2.9, 2.9, 2.8, 2.0], "600 K": [2.3, 2.3, 2.2, 1.7], "900 K": [1.9, 1.9, 1.9, 1.5]}, "highest_power_factor_over_relaxation_time_1e10_W_per_m_K2_s": {"300 K": 11, "600 K": 19, "900 K": 24}, "doping_at_that_power_factor_per_cm3": {"300 K": 2e+20, "600 K": 4e+20, "900 K": 5e+20}, "seebeck_coefficient_at_that_power_factor_microvolt_per_K": {"300 K": -170, "600 K": -178, "900 K": -183}, "gap_of_these_bands_eV": 4.94}, "structure": {"cell": {"a": 5.527, "b": 15.481, "c": 7.326}, "sites": [["Ba", "4c", 0, 0.281, 0.25], ["Pb", "4c", 0, 0.5743, 0.25], ["Si", "8f", 0, 0.1043, 0.5298], ["O", "4a", 0, 0, 0], ["O", "4c", 0, 0.876, 0.25], ["O", "16h", 0.2422, 0.1476, 0.0504]], "relaxed_in": "r²SCAN", "starting_structure": "a measured one from the Crystallography Open Database"}, "ground_state": {"method": "r²SCAN", "program": "dft", "energy_above_hull_meV_per_atom": 0, "magnetic_order": "none"}, "notes_on_the_results": {"notes": ["The bands are r²SCAN's, corrected by a fit to HSE06's own levels at 50 k-points. Near the edges the fit misses a point that is left out of it by about 11 meV, on average.", "The bands have a gap of 4.94 eV, against a gap of 4.21 eV in r²SCAN with spin–orbit coupling.", "Within 0.3 eV of their bottom, the conduction bands have minima at a point near k = (0, 1, 0.21) (2 valleys) and at Γ (one valley, 0.01 eV higher). Here k is in the reciprocal axes of the conventional cell. Valleys with a barrier of under 15 meV between them count as one.", "The values without an axis are for grains of all orientations side by side. It can conduct under 5% as well along b as it does at best, so the coefficient there is of little use."]}, "run_times": {"this_property": ["r²SCAN+SOC single point with band energies, 5 runs (20 atoms, 36 k-points): from 16 s (bands at 8 k-points) to 54 s (bands at 88 k-points) on 16 vCPUs (AMD EPYC), summing to 2.7 min.", "Gaussian-process model of a hybrid's correction to the bands, 4 runs: 1 to 2 s each on 4 vCPUs (Intel Xeon), summing to 5 s.", "HSE06+SOC single point with band energies, 6 runs (20 atoms, 3×3×3 k-mesh, light settings): from 55 s to 82 s (both of those: bands at 6 k-points) on 32 vCPUs (AMD EPYC), summing to 6.7 min.", "BoltzTraP2, band interpolation and Boltzmann transport (20 atoms, 11 bands, 175 irreducible k-points): 4 s on 4 vCPUs (Intel Xeon).", "BoltzTraP2, band interpolation and search for valleys (20 atoms, 11 bands, 175 irreducible k-points): 2 s on 4 vCPUs (Intel Xeon).", "Together these used 4.3 vCPU-hours."]}}